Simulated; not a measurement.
{"formula": "Dy3Ni6Al2", "space_group": "Im-3m", "property": "orbital make-up of the electronic states", "method": {"name": "r²SCAN, with Löwdin's projections of the states", "program": "our DFT code", "known_error": "In our tests on 61 crystals, our DFT code and VASP agreed within 0.05 eV on a centre and 1 point on a share nine times in ten, but another choice of orbitals often changes a share by 10 to 60% of itself, and typically moves a centre by 0.1 eV, or by 0.3 for an early metal's d and 0.7 for a metal's p."}, "notes": ["Our DFT code projects the states on free atoms' orbitals, made orthogonal by Löwdin's method, and our own script averages over energy, so counts and shares are approximate.", "A shell's centre is the mean energy of the middle 80% of its filled states, over all its element's atoms, and its marks are the means around their 10% and 90% points. Its count includes its share of the bonds, so a formally empty shell has one too.", "Energies are from the Fermi level, and states are counted down to −12 eV, or −17 for Dy 5d and Al 3p. A shell may have gaps between its marks, so its centre is a mean and needn't be a level. Weight in a distant band can pull a mark far out, and the centre too.", "Densities of states are of both spins, and are converged to about 5%, except beside narrow peaks and in dips. Those at the Fermi level are averaged over about 0.1 eV, so beside a steep edge they take in its tail.", "The rest of the states lies in shells that aren't named, such as most elements' outer s, or in no orbital, as between the atoms. Most metals' empty p shells aren't projected on, so their neighbours' counts and shares take in part of that weight.", "The d shell of Dy is wide enough to take in part of the neighbours' states, so its weight in the filled states and at the Fermi level can be too high.", "The remaining notes are on the crystal's structure and ground state.", "Dy is calculated as trivalent, with its 4f electrons held in the core, so their moment and levels are left out. Its PAW file is pslibrary's, regenerated with an added f projector that was set by agreement with VASP."], "values": {"filled_shells": {"Dy 5d": {"electrons_per_atom": 2.3, "centre_eV": -2.48, "lower_mark_eV": -5.3, "upper_mark_eV": -0.4}, "Ni 3d": {"electrons_per_atom": 8.9, "centre_eV": -2.07, "lower_mark_eV": -3.3, "upper_mark_eV": -1.0}, "Al 3p": {"electrons_per_atom": 2.4, "centre_eV": -3.2, "lower_mark_eV": -5.4, "upper_mark_eV": -0.7}}, "states_at_the_fermi_level_per_eV_per_atom": 0.56, "mean_states_per_eV_per_atom_in_ranges_from_the_fermi_level": {"−1.5 to 0 eV": 1.24, "−0.3 to 0 eV": 0.56, "0 to 0.3 eV": 0.51, "0 to 1.5 eV": 0.58}, "shares_at_the_fermi_level_percent": {"Ni 3d": 34, "Dy 5d": 33, "Al 3p": 18, "the rest": 16}, "states_at_the_fermi_level_per_eV_per_atom_of_its_element": {"Dy 5d": 0.67, "Ni 3d": 0.35, "Al 3p": 0.54}}, "structure": {"cell": {"a": 8.849}, "sites": [["Dy", "12e", 0.2942, 0, 0], ["Ni", "24h", 0, 0.334, 0.334], ["Al", "8c", 0.25, 0.25, 0.25]], "relaxed_in": "r²SCAN", "starting_structure": "a measured one from the Crystallography Open Database"}, "ground_state": {"method": "r²SCAN", "program": "our DFT code", "energy_above_hull_meV_per_atom": 0, "magnetic_order_without_4f_moments": "none"}, "notes_on_the_results": {"notes": ["Within 1.5 eV of the Fermi level the density of states, per eV and atom and averaged over about 0.1 eV, is highest (2.85) at −1.30 eV. Within 1.5 eV of the Fermi level it is lowest (0.22) at +1.05 eV."]}, "run_times": {"this_property": ["Our DFT code, r²SCAN single point with density of states (22 atoms, 6×6×6 k-mesh, 11×11×11 k-mesh for the density of states): 34 s on 16 vCPUs (AMD EPYC)."]}}